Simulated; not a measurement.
{"formula": "LaZnAsO", "space_group": "P4/nmm", "property": "point defect", "of": {"defect": "As vacancy"}, "method": {"name": "HSE06 supercell at one k-point, with the atoms held where r²SCAN left them after a search in PBEsol, and corrected for its size", "program": "VASP 6.6.1, with our DFT code for the band gap and the permittivities, and pydefect 0.10.1 for the correction", "known_error": "Seven anion vacancies' levels were 0.5 eV from measured ones on average."}, "notes": ["Charges from +3 to +1 were calculated, in a supercell of 64 atoms whose images lie 11.6 Å apart. There, at one mean-value k-point, away from Γ, VASP relaxed six defect structures with PBEsol, and then, with r²SCAN, the best at each charge that the defect held. A relaxation stops, often at its first step in the second functional, once it is predicted to gain under 4 meV more in the first or 8 meV in the second, and that gain is counted. One that runs out of steps may have up to 50 meV left. The size correction (after Kumagai and Oba) uses a static permittivity of 20 to 26 by axis.", "VASP then ran HSE06 on one of the defect's structures and on the perfect cell, with the atoms held. Those are the states that were stable in r²SCAN or might become so, and the hybrid hasn't tested any other charge. The valence-band top is the perfect cell's highest level, moved by r²SCAN's step from its k-point to the true top, and the gap of 1.3 eV is HSE06's by our DFT code."], "caution": "Some of these results are doubtful; see the notes after them.", "values": {"host_band_gap_eV": 1.31, "stable_charges": null, "transition_levels": [{"charges": "+1/0", "above_valence_band_eV": null, "below_conduction_band_eV": null}]}, "structure": {"origin_choice": 2, "cell": {"a": 4.09, "c": 9.109}, "sites": [["La", "2c", 0.25, 0.25, 0.3662], ["Zn", "2a", 0.75, 0.25, 0], ["As", "2c", 0.25, 0.25, 0.8314], ["O", "2b", 0.75, 0.25, 0.5]], "relaxed_in": "r²SCAN", "starting_structure": "a calculated one from the Materials Project"}, "ground_state": {"method": "r²SCAN", "program": "our DFT code", "energy_above_hull_meV_per_atom": 0, "magnetic_order": "none"}, "notes_on_the_results": {"notes": ["The study in r²SCAN has these doubts. A separate search, for the crystal's doping limits, found this defect lower, with a formation energy at the valence-band top of 2.50 eV at a charge of −1, 3.62 eV at −2 and 4.91 eV at −3. So which charges are stable isn't settled, nor is any level or energy that this undercuts. The hybrid ran only on its structures, so a level beside a charge of +1, 0, −1, −2 and −3 isn't settled here either.", "As the Fermi level rises through the gap, the defect's charge seems to go from +1 to 0. (+1/0) is shallow: no supercell had that charge, and a hydrogen-like model with a calculated band mass of 0.25 free-electron masses binds it by under 0.01 eV. No negative state was found to be stable in the gap.", "Counting from the valence-band top, the study from r²SCAN's energies, in the same gap, has (+1/0) shallow, under 0.01 eV from the conduction-band bottom by a hydrogen-like model. Not all of that study's levels are settled.", "At a charge of +1, its 4 nearest Zn (at first 2.56 Å away) move about 0.15 Å inwards.", "No run was made at a charge of 0, so a deeper state there isn't ruled out. No run was made at a negative charge, since the search stops where PBEsol shows no level of the defect's own for more electrons, so such a state isn't ruled out.", "The remaining notes are on the crystal's structure and ground state.", "At its size, the gap in r²SCAN is typically 20 to 40% too narrow, by our tests, and can be under half the real one."]}, "run_times": {"this_property": ["Our DFT code, r²SCAN single point (8 atoms, 64 k-points): 7 s on 4 vCPUs (AMD EPYC).", "Our DFT code, HSE06 single point with band energies (8 atoms, 147 k-points, bands at 3 k-points): 74 s on 16 vCPUs (AMD EPYC).", "Our DFT code, r²SCAN single point with band energies (8 atoms, 128 k-points, bands at 4 k-points): 8 s on 4 vCPUs (AMD EPYC).", "Our DFT code, r²SCAN DFPT Γ-point phonons, permittivity and Born charges with their ground state (8 atoms, 144 k-points, 1,152-point k-mesh for the density and further k-points of its own for the field's response): 57 s on 16 vCPUs (AMD EPYC).", "pydefect, finite-size charge corrections, 8 runs: 2 to 3 s each on 4 vCPUs (AMD EPYC), summing to 19 s.", "Its runs, timed or not, include those on the perfect crystal, and the semilocal search for the defect's structures."]}}